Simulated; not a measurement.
{"fragment": "MoF6", "formula": "MoF6", "covered_by": "CO*, 6 in the cell, or 5.3 a nm²", "face": "Mo(110)", "about": "Part of a network of reactions for the thermal atomic layer deposition of Mo on itself. The slab was cut from the crystal at rev-vdW-DF2's lattice (a = 3.149 Å), and is 6.7 Å thick, with its lowest 50% of atoms held. In rev-vdW-DF2's tests of this slab with Cl, CO and an adatom, a finer k-mesh than the energies' moved an energy of adsorption by up to 0.03 eV (1.5%), a wider cell (where the site was the same) by 0.02 eV (0.8%), and more held layers by 0.02 eV (0.9%), where the percentages are of those energies' mean size. ", "method": "Plane-wave PAW DFT in our DFT code. rev-vdW-DF2 made the structures and vibrations, from starts that learned potentials proposed, and r²SCAN+rVV10, optB88-vdW and RPBE are single points on those structures. optB88-vdW is close kin to rev-vdW-DF2, so their agreement shows little. RPBE has no dispersion, so it binds large fragments too weakly, to the slab and to each other. A star marks what is adsorbed. Energies are electronic, with no zero-point energy unless they say so. PET-MAD ran with D3 dispersion. The slab is Mo64, with its lowest 32 atoms held, in a cell of 1.12 nm² by 27.5 Å, with a dipole correction. Its k-mesh is 2×2 shifted for structures and 3×3 for energies, which are extrapolated from a Gaussian smearing of 0.2 eV. Each energy had a search for lower electronic states. rev-vdW-DF2's also tested for a magnet, and the other methods have spin only where it found one. In a bond or a structure the slab's atoms are marked (s) and the layer's (l), and z is from the slab's highest atom under the layer alone. Atoms count as bonded within 1.22 times the sum of their covalent radii plus 0.1 Å, and hollows of different stacking aren't told apart. Wavenumbers are with the slab held still, so by the reduced mass the stretch of a bond to one of its atoms is too low, by up to about half where that atom is much the lighter. The layer is held still too, so the stretch of a heavy atom's bond to one of its light atoms can be several times too low. The layer's copies are spectators, and whatever the equation names is added to them. Every structure has that same count, which stay whole on the slab but are arranged anew, and its energy is taken against the layer alone, as its own search arranged it, which needn't be the lowest way. What is added can squeeze the spectators into the rest of a small cell, which can cost more than on a wide face at this coverage. Only a metal atom that is added, bare or in a complex, may bond to spectators, and not if one of its ligands is their like. Any other bond to one counts as another species, and so as another step. Whether such a layer would form, or last at a process's temperature, isn't tested here.", "the_layer_alone_in_rev-vdW-DF2": {"copies_by_their_bonds": {"C to 3 Mo; O to 2 Mo": 3, "C to 3 Mo; O to 1 Mo": 1, "C to 1 Mo": 1, "C to 2 Mo": 1}}, "known_errors": ["Against 9 binding energies of H, O and small molecules on Ru, Rh and Ir, derived from measurements, the mean absolute error was 0.33 eV (29% of the mean size) in rev-vdW-DF2, 0.49 (43%) in r²SCAN+rVV10, 0.33 (29%) in optB88-vdW and 0.29 (25%) in RPBE. In rev-vdW-DF2, all of them were too strong. RPBE's error is mostly that of NH₃ and two alkanes, which it binds too weakly or not at all. In rev-vdW-DF2, 7 differences between them of over 0.2 eV (0.61 on average) were 25% off, and 100% had the right sign. So rev-vdW-DF2 missed our pass mark (0.2 eV and 25%, with differences under 50% off and 85% right in sign). Trends between faces are barely tested. No measured case had a halogen, a precursor or a large ligand, or was on Mo or a compound.", "In all 26 whole reactions that were checked against tabulated enthalpies (of metal halides, carbonyls and RuO₄), all four methods put the way from the gaseous precursor to the film too far uphill, by a mean 1.6 to 1.9 eV a molecule (47% to 57% of the mean size). Their spread doesn't show this error, and how it's shared among the steps is unknown.", "That check is of clean faces. Among spectators only two values were checked, water's binding among O on Ru and CO's barrier to burning among O on Rh (with 0.44 of a layer, against the measured 0.5), and the mean absolute error was 0.18 eV (20% of the mean size) in rev-vdW-DF2, 0.33 (37%) in r²SCAN+rVV10, 0.18 (21%) in optB88-vdW and 0.27 (30%) in RPBE. These are too few for a pass.", "A lower arrangement may exist. A fragment that is no step's reactant has seldom had such a start.", "Of 161 random states and tops on covered faces, a search twice as long from another seed found one lower by over 0.1 eV for 29 (18%), by 1.12 eV at most, and only a higher one for 25. It found one for 1 of the 2 that had none.", "In 14 random cases with no spin in the narrower cells, VASP's r²SCAN+rVV10 gave the saddles' heights over their two ends within 0.008 eV of this program's on average (1.0% of their mean size), and 0.04 eV at worst."], "search": "The learned potential PET-MAD relaxed 56 starts, and then 48 changes to the lowest. The starts brought the free molecule down onto the layer or into a hole in it, or took its poses from the clean face, so a lower form may lie behind a barrier. Another learned potential relaxed the lowest again. DFT relaxed 6 of the proposed structures.", "reaction": "MoF6(g) → MoF6*", "its_energy_eV": {"covered": {"rev-vdW-DF2": -2.23, "r²SCAN+rVV10": -2.8, "optB88-vdW": -2.56, "RPBE": -1.4, "range": "1.40 eV, 62% of their mean size (0.57 eV without RPBE)", "signs": "agree"}, "clean": {"rev-vdW-DF2": -2.59, "r²SCAN+rVV10": -3.37, "optB88-vdW": -2.81, "RPBE": -1.46}}, "rise_from_the_clean_face_eV": {"rev-vdW-DF2": 0.36, "r²SCAN+rVV10": 0.58, "optB88-vdW": 0.24, "RPBE": 0.06, "range": "0.52 eV, 168% of their mean size (0.34 eV without RPBE)", "signs": "agree"}, "entrance": "PET-MAD pressed the molecule through the layer onto the slab and lifted it off in several ways, and DFT relaxed only the highest point of the lowest one or two, with the height of its centre held and springs that keep its bonds from stretching far, which can raise it. A point whose layer then moved by over 0.8 Å is passed over, so the easiest way in may be lower. It lay 2.6 Å from the slab, and at -0.39 eV against the free molecule in rev-vdW-DF2. So no clear barrier over the gas was seen, but the potential may hide one further in. In rev-vdW-DF2 it takes 1.1 eV/Å to hold it there, so it's on a steep slope, and the top lies elsewhere. The layer moved by up to 0.6 Å in that relaxation, so a point further in may lie higher.", "in_rev-vdW-DF2": {"bonded": "F to 1 Mo (×3)", "bonded_on_the_clean_face": "Mo to 2 Mo; F to 1 Mo (×4)", "bonds_to_the_slab_Å": {"F3–Mo(s)": [2.12], "F5–Mo(s)": [2.11], "F7–Mo(s)": [2.12]}, "own_bonds_Å": {"Mo1–F2": 1.86, "Mo1–F3": 2.06, "Mo1–F4": 1.84, "Mo1–F5": 2.02, "Mo1–F6": 1.84, "Mo1–F7": 2.04}, "bader_charge_e": -1.08, "bader_charges_e": {"Mo1": 2.62, "F2": -0.55, "F3": -0.7, "F4": -0.54, "F5": -0.68, "F6": -0.54, "F7": -0.7}, "work_function_eV": {"the_layer_alone": 5.74, "with_it": 6.23}, "moment_of_the_cell_μB": 1.42, "wavenumbers_cm-1": "31 45 55 58 77 112 124 137 157 196 227 230 268 281 294 383 389 421 626 657 676", "to_the_nearest_spectators_Å": ["F5–O(l) 3.01", "F4–O(l) 3.26", "F7–C(l) 3.27"], "structure_Å": "Mo1 0.00 0.00 3.38; F2 -1.38 -0.64 4.44; F3 1.38 0.69 2.02; F4 1.33 -1.00 4.17; F5 -1.25 0.81 2.02; F6 0.07 1.62 4.26; F7 -0.24 -1.52 2.03; Mo(s) 1.41 0.92 -0.08; Mo(s) -1.33 0.93 -0.08; Mo(s) -0.35 -1.73 -0.07; O(l) -4.17 0.08 2.15; O(l) 3.37 -2.86 2.45; C(l) -2.83 -3.49 1.74"}, "doubts": ["Some of these results are doubtful; see the notes after them."], "notes_on_the_results": {"doubts": ["In rev-vdW-DF2 2 of 6 starts of MoF6* didn't stay as they were. The lowest of those became MoF5* + F*, 0.31 eV below the given state, which may be short-lived."]}, "run_times": ["a search for a fragment's layers with the learned potential PET-MAD (104 atoms): 2,762 s on 16 vCPUs (AMD EPYC).", "anneals by molecular dynamics, and relaxations with a learned potential, and not DFT (76 atoms): 126 s on one shared H100.", "relaxations with a learned potential, and not DFT, 2 runs (76 to 83 atoms): 2 s each on one shared H100.", "rev-vdW-DF2 relaxation of a slab in our DFT code, 11 runs (76 to 83 atoms): 74 to 1,469 s each on 16 vCPUs (AMD EPYC, Intel Xeon).", "rev-vdW-DF2 single point on a slab in our DFT code, with a search for lower electronic states, 5 runs (76 to 83 atoms): 33 to 981 s each on 16 vCPUs (AMD EPYC, Intel Xeon).", "a search for a fragment's poses with the learned potential PET-MAD (71 atoms): 204 s on 16 vCPUs (AMD EPYC).", "a search for a fragment's poses among spectators with the learned potential PET-MAD (83 atoms): 803 s on 16 vCPUs (AMD EPYC).", "r²SCAN+rVV10 single point on a slab in our DFT code, with a search for lower electronic states, 3 runs (76 to 83 atoms): 237 to 924 s each on 16 vCPUs (AMD EPYC).", "optB88-vdW single point on a slab in our DFT code, with a search for lower electronic states, 3 runs (76 to 83 atoms): 64 to 576 s each on 16 vCPUs (AMD EPYC, Intel Xeon).", "RPBE single point on a slab in our DFT code, with a search for lower electronic states, 3 runs (76 to 83 atoms): 40 to 748 s each on 16 vCPUs (AMD EPYC, Intel Xeon).", "rev-vdW-DF2 force constants of an adsorbate by finite differences in our DFT code, 2 runs (83 atoms): 876 to 1,030 s each on 16 vCPUs (AMD EPYC, Intel Xeon).", "rev-vdW-DF2 relaxation with a molecule's height held in our DFT code, with the learned potential PET-MAD choosing the steps, 2 runs (83 atoms): 536 to 564 s each on 16 vCPUs (AMD EPYC, Intel Xeon)."]}